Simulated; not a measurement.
{"subject": "Segregation of P in place of Al to the coincidence interface of Al3Sc(111) with O-terminated α-quartz SiO2(0001)", "series": ["Guests in place of Al at the coincidence interface of Al3Sc(111) with O-terminated α-quartz SiO2(0001), in which the guest changes", "P in place of Al at the interfaces of Al3Sc (L12), in which the other material or the faces that meet changes"], "method": "Plane-wave PAW r²SCAN, at a cutoff of 540 eV, with no spin–orbit coupling, zero-point energy or entropy. The periodic cell has 148 sites and one guest for every 0.87 nm² of the interface, 10.0 Å from its images. Its size is fixed, and its second interface, whose atoms are held, is 15.5 Å away across the Al3Sc. The learned potential PET-MAD proposed forms at the interface from 76 starts. r²SCAN relaxed 6 of those forms, mostly the likeliest to be lowest. The perfect crystal, in a cell of 108 sites, was searched likewise. Throughout, the perfect crystal included, the guest replaces one Al atom. It may prefer another sort of site, which isn't compared here. A guest beside a vacancy wasn't tried, and a large one may lie lower there. Nor was it tried on the sites of the SiO2 or inside that, where it may lie lower. Relaxations ran to 0.015 eV/Å, looser than the program's default, on 4 k-points with a Gaussian smearing of 0.25 eV. Each energy is a single point on 27 k-points, at a smearing of 0.15 eV, with a search for lower electronic states, extrapolated to no smearing. In those the program solves a few k-points and interpolates to the rest, which isn't its default, and the search's trials take a coarser mesh. The other cells' meshes are about as dense. The other methods are such single points on r²SCAN's lowest structures, scaled to their own volume of Al3Sc: PBEsol (510 eV, lengths × 0.9961) and RPBE (510 eV, lengths × 1.0128). Neighbours are an element's atoms up to 1.25 times as far as its nearest. A Bader charge is left out where the program warned that the basins are ill-defined. A segregation energy is a form's energy less that of the guest's lowest form in the perfect crystal, so a negative one means that the interface binds it. Whether the guest would dissolve or precipitate isn't tested.", "known_errors": "In our tests on 6 cases at interfaces, twice the area moved the lowest segregation energy by 0.04 eV on average (8% of the mean size, and at most 0.11 eV), and the change in the work of separation by 0.07 eV on average (8% of the mean size, and at most 0.18 eV). Harder searches on other potentials found a form over 0.05 eV lower, in the bulk or at the interface, in none of 20 random cases, and on the faces in 4 of 20. None of those tests had a compound wire or SiO2. ", "lab_check": "Too few measurements could be compared to pass or fail our segregation energies at interfaces. Against the only one, a loosely measured enthalpy at Al's interface with Al₂O₃, r²SCAN bound the guest too weakly, by 57% of the measured size.", "clean_interface": {"method": "r²SCAN", "surface_cells_of_wire_and_partner": [3, 4], "angle_between_their_shortest_lattice_vectors_deg": 30.0, "wire_strain_percent": 0, "partner_principal_strains_percent": [1.7, 1.7], "wire_thickness_A": 15.5, "partner_thickness_A": 10.6, "wire_atoms_in_a_full_layer": 12, "wire_atoms_added_at_the_interface": 8, "wires_outer_layers": [{"atoms": 8, "spacing_from_the_partners_first_layer_A": 1.27}], "pairs_across_the_interface": {"Al-O": {"shortest_A": 1.75, "within_2.24_A": {"pairs_per_nm2": 10.4, "mean_A": 1.86}}, "Al-Si": {"shortest_A": 2.98}, "Sc-O": {"shortest_A": 2.05, "within_2.83_A": {"pairs_per_nm2": 6.9, "mean_A": 2.21}}, "Sc-Si": {"shortest_A": 3.06, "within_3.37_A": {"pairs_per_nm2": 2.3, "mean_A": 3.07}}}, "parted_face": "The faces keep the interface's own arrangement or number of atoms, so they aren't both perfect.", "work_of_parting_one_layer_within_the_wire_J_m2": 2.08, "bonds_that_the_partners_bare_face_formed_A": {"O-O": [1.46, 1.61, 1.62]}, "partner": "Every layer of it has distorted, by 0.23 to 0.9 Å.", "found_by": "learned potentials' searches over translations and the number of the wire's formula units, with the lowest forms relaxed in r²SCAN. The orientation and termination were chosen, and the interface was kept sharp."}, "in_the_perfect_crystal": [{"form": "in place of Al", "r²SCAN": {"site_without_the_guest": {"neighbours": "4 Sc at a mean 2.89 Å and 8 Al at a mean 2.89 Å", "Voronoi_volume_A3": 17.1}, "guest_to_neighbours_A": {"Sc": [2.77, 2.77, 2.77, 2.77], "Al": [2.94, 2.94, 2.94, 2.94, 2.95, 2.95, 2.95, 2.95]}, "guest_Voronoi_volume_A3": 16.9, "largest_move_of_the_host_A": 0.12, "guest_Bader_charge_e": -1.65}}], "at_the_interface": [{"form": "in place of Al, 1.1 Å from the plane", "such_places_per_nm2": 1.15, "r²SCAN": {"site_without_the_guest": {"neighbours": "1 O at a mean 1.94 Å and 4 Al at a mean 2.71 Å", "Voronoi_volume_A3": 16.2}, "guest_off_that_site_A": 0.68, "guest_to_neighbours_A": {"Al": [2.35, 2.53, 2.53, 2.8], "Sc": [2.57, 2.57], "O": [3.17, 3.2, 3.23, 3.43, 3.44, 3.58, 3.63, 3.75]}, "guest_Voronoi_volume_A3": 17.2, "largest_move_of_the_host_A": 0.63, "guest_Bader_charge_e": -2.21, "segregation_energy_eV": -1.95}}, {"form": "off its site, 1.2 Å from the plane, with one Al site (the tightest) left empty 2.5 Å away", "such_places_per_nm2": 1.15, "r²SCAN": {"site_without_the_guest": {"neighbours": "2 O at a mean 1.86 Å", "Voronoi_volume_A3": 15.4}, "guest_off_that_site_A": 2.53, "guest_to_neighbours_A": {"Al": [2.39, 2.43, 2.48, 2.58], "Sc": [2.68], "O": [3.21, 3.22, 3.34, 3.35, 3.44, 3.84, 3.98]}, "guest_Voronoi_volume_A3": 18.3, "largest_move_of_the_host_A": 0.82, "guest_Bader_charge_e": -2.24, "segregation_energy_eV": -1.91}}, {"form": "in place of Al, 0.8 Å from the plane", "such_places_per_nm2": 1.15, "r²SCAN": {"site_without_the_guest": {"neighbours": "1 O at a mean 1.89 Å and 3 Al at a mean 2.69 Å", "Voronoi_volume_A3": 19.0}, "guest_off_that_site_A": 0.51, "guest_to_neighbours_A": {"Al": [2.42, 2.44, 2.44], "Sc": [2.6], "O": [3.03, 3.23, 3.45, 3.49, 3.65]}, "guest_Voronoi_volume_A3": 20.1, "largest_move_of_the_host_A": 0.7, "segregation_energy_eV": -1.86}}, {"form": "in place of Al, 2.0 Å from the plane (the roomiest site)", "such_places_per_nm2": 1.15, "r²SCAN": {"site_without_the_guest": {"neighbours": "6 Al at a mean 2.95 Å and 4 Sc at a mean 2.92 Å", "Voronoi_volume_A3": 20.9}, "guest_off_that_site_A": 1.13, "guest_to_neighbours_A": {"Al": [2.49, 2.56], "Sc": [2.66, 2.71, 2.87, 3.17]}, "guest_Voronoi_volume_A3": 20.9, "largest_move_of_the_host_A": 0.29, "segregation_energy_eV": -1.16}}, {"form": "in place of Al, 0.9 Å from the plane", "such_places_per_nm2": 1.15, "r²SCAN": {"site_without_the_guest": {"neighbours": "1 O at a mean 1.84 Å", "Voronoi_volume_A3": 17.3}, "guest_off_that_site_A": 0.48, "guest_to_neighbours_A": {"Al": [2.33, 2.44, 2.44, 2.66], "Sc": [2.53], "O": [3.03, 3.18, 3.43, 3.46, 3.5, 3.66]}, "guest_Voronoi_volume_A3": 17.7, "largest_move_of_the_host_A": 0.87, "guest_Bader_charge_e": -2.22, "segregation_energy_eV": -1.14}}, {"form": "in place of Al, 3.0 Å from the plane", "such_places_per_nm2": 1.15, "r²SCAN": {"site_without_the_guest": {"neighbours": "6 Al at a mean 2.87 Å and 4 Sc at a mean 2.90 Å", "Voronoi_volume_A3": 18.5}, "guest_to_neighbours_A": {"Sc": [2.6, 2.65, 2.77, 2.77], "Al": [2.73, 2.81, 2.85, 2.85, 2.92, 3.05]}, "guest_Voronoi_volume_A3": 16.6, "largest_move_of_the_host_A": 0.47, "segregation_energy_eV": -0.9}}], "lowest_form": {"segregation_energy_eV": {"r²SCAN": -1.95, "PBEsol": -1.52, "RPBE": -1.72}, "agreement": "The methods agree on the sign. In r²SCAN, PBEsol and RPBE the interface binds the guest. They span 0.43 eV, or 22% of the largest."}, "cohesion": {"method": "The cell is parted between its two materials by 13 Å of vacuum, with a dipole correction, and relaxed. The change in the work of separation is the guest's energy on the faces less that in its lowest form at the interface (Rice and Wang's measure), so a positive one strengthens it and a negative one embrittles it. This is ideal brittle parting, with no plasticity, and it matters only as far as the guest gathers there. r²SCAN relaxed 6 of the potential's forms on the faces. The two materials stay joined at the cell's second interface.", "lab_check": "This sort missed its lab check, of the sign of a guest's effect on adhesion. With the guest in the lowest form that counted on either face, r²SCAN (in some cases r²SCAN+rVV10) had the right sign in 12 of 13 cases where it lowers a measured adhesion, and in 6 of 11 where it raises one (3 of 11 before we found values on oxides' faces unsound, and stopped counting them). With the guest kept on the wire's face those were 9 of 13 and 9 of 11. Most of the measurements are loose, and a bare face can be far more reactive than a real one.", "doubts": ["The bare oxygen-rich face is far more reactive than a real one, and the lowest way of pairing its oxygens wasn't searched for.", "Some of these results are doubtful; see the notes after them."], "with_the_guest_on_the_face_of_the_wire": {"form": "in the outermost plane of the face of Al3Sc, with one Al site left empty 2.8 Å away", "r²SCAN": {"site_without_the_guest": {"neighbours": "5 Al at a mean 2.81 Å and 2 Sc at a mean 2.96 Å"}, "guest_off_that_site_A": 2.8, "guest_to_neighbours_A": {"Al": [2.49, 2.94], "Sc": [2.57, 2.66, 2.72]}, "largest_move_of_the_host_A": 0.35, "guest_Bader_charge_e": -1.74, "change_in_work_function_eV": 0.13, "segregation_energy_eV": -1.78}, "change_in_work_of_separation_eV_per_guest": {"r²SCAN": 0.17, "PBEsol": 0.06, "RPBE": 0.12}, "at_this_coverage": {"r²SCAN": {"J_m2": 0.03, "percent_of_the_clean_work": 0.5}}, "agreement": "The methods agree on the sign. In r²SCAN, PBEsol and RPBE it raises the work of this parting, which may not be the easiest. They span 0.11 eV, or 65% of the largest."}, "with_the_guest_on_the_face_of_the_other_material": "No value is given. That parting may be the easier one.", "notes_on_the_results": {"doubts": ["In r²SCAN, PBEsol and RPBE, on the faces, the cell without the guest is magnetic, and the guest can change its moments.", "The clean Al3Sc parts more easily within itself, so this isn't where the joint would break, and its own atoms may also gain by staying on the other face.", "So its faces are metastable, and the value of a guest that disturbs them is unsure by up to about 3.8 eV."]}}, "structure": {"about": "The lowest form at the interface, relaxed in r²SCAN, in Å, from the guest outwards. The interface is normal to z.", "cell": [[8.669, 5.005, 0.0], [-8.669, 5.005, 0.0], [-0.989, 0.614, 26.076]], "atoms": "P 0.00 0.00 0.00; Al 0.11 -2.29 0.51; Al 1.12 -1.02 -2.02; Al -0.02 2.47 0.55; Sc -0.34 1.49 -2.06; Sc 2.46 -0.58 0.48; Al -1.81 -1.01 -1.88; O -2.72 -0.17 1.62; O 1.57 -2.29 1.59; O -1.27 -2.43 1.70; O 1.01 2.62 1.97; O -1.58 2.71 1.42; Si -2.01 -1.24 2.57; Al 2.58 1.43 -1.98; O 1.48 0.33 3.25; O 3.14 1.07 1.48; O -1.02 -0.44 3.58; Si 2.12 1.68 2.61; Sc -3.31 1.49 0.97; Al -0.41 -3.59 -1.71; Al -3.23 1.46 -1.94; Si 0.33 0.02 4.34; Al -2.26 -3.67 0.61; Al 1.04 3.98 -1.70; Al 1.07 0.63 -4.34; Al 3.94 2.19 0.23; Al 4.07 -1.11 -1.80; Sc -0.38 -1.88 -4.28; Sc 2.51 -3.53 -1.89; Al -1.85 0.62 -4.31; Si 2.24 -3.47 2.51; Si -2.08 3.80 2.53; O -3.10 -2.07 3.42; Al -4.57 -0.97 -1.98; Al 2.52 -1.91 -4.30; Al -0.39 3.16 -4.30; O 2.98 2.43 3.73; O -3.36 2.89 3.08; O 0.85 -1.23 5.21; O 0.13 1.33 5.27; O 2.95 -2.80 3.79; O -5.34 0.82 1.54; O -1.06 4.15 3.74; Al -3.26 -1.86 -4.34; Al -5.81 -0.50 0.32; Sc 2.49 3.14 -4.27; Al 3.94 0.62 -4.30; Sc 5.42 1.47 -2.01; Al 1.07 -4.37 -4.25; O -0.14 -3.73 5.09; O 6.13 0.12 1.82; Al -4.71 0.63 -4.29; Si 0.47 -2.56 6.03; Si -4.32 -2.16 4.45; Si 4.34 -2.25 4.41; O 0.98 3.88 5.27; O 4.19 -0.80 5.06; Al -0.40 -0.20 -6.67; Si 0.56 2.60 6.19; O -3.73 1.71 5.49; O -4.61 -0.72 5.10; Sc 2.50 -0.22 -6.65; O -2.53 -0.39 6.63; Al 1.05 2.30 -6.67; Sc 5.40 -1.86 -4.31; Al 6.88 -1.02 -1.87; Al 1.05 -2.72 -6.65; Al -1.84 2.30 -6.67; Si -3.94 0.26 6.20; Al -1.83 -2.70 -6.68; Sc -3.28 -0.19 -6.68; O -0.62 -2.18 7.14; O 4.76 1.75 5.56; O 1.83 -3.07 6.71; O 1.82 2.24 7.14; O -0.71 3.01 7.09; Si 4.67 0.27 6.19; Si -1.71 -1.18 7.78; Al 3.95 2.30 -6.65; O -7.50 0.43 3.02; Al 6.84 0.64 -4.31; O 3.57 0.30 7.37; Al 3.95 -2.71 -6.67; Al 5.39 -0.20 -6.67; O -1.00 -0.04 8.65; Si 2.64 1.32 8.21; Si -1.80 3.93 7.84; O -4.92 0.35 7.49; Al -6.17 -0.20 -6.63; O 6.12 -0.15 6.73; Al 1.02 -1.06 -9.02; Sc -0.41 1.46 -9.04; O 1.58 0.43 9.05; O -2.67 -2.17 8.61; Al -1.85 -1.04 -9.05; Al 2.48 1.43 -8.98; Si -8.42 -0.07 4.27; O -2.90 3.01 8.55; Si 0.08 0.62 9.64; Al -0.41 -3.55 -9.04; Al -3.29 1.47 -9.06; O 3.21 -2.52 8.91; Al 3.94 -1.07 -9.02; Al 1.01 3.97 -9.02; Sc 2.47 -3.57 -9.01; O 3.54 2.26 9.18; Si -6.10 1.33 8.01; Al -4.74 -1.04 -8.99; O -0.17 2.14 10.04; Sc 5.37 1.47 -9.04; Sc 8.28 -0.20 -6.66; Si 0.11 -4.44 9.76; Si -3.70 -2.34 9.83; Si 4.54 -1.93 9.62; O -0.37 -3.08 10.50; O 4.25 -0.46 10.14; O -0.06 -0.26 11.07; Al 6.80 -1.05 -9.06; O -3.61 -1.02 10.76; Al 1.01 0.58 -11.34; O -7.20 0.55 8.91; Al -1.90 0.64 -11.41; Sc -0.43 -1.95 -11.48; O -3.73 2.10 10.88; O 7.57 -0.06 8.90; Al 2.46 -1.88 -11.28; Al -0.40 3.16 -11.43; Sc 2.44 3.08 -11.27; Al 3.89 0.64 -11.30; Al -0.05 2.84 11.70; O 0.29 4.62 11.13; Al -3.36 -1.87 -11.44; Al 0.04 -2.02 11.93; Al -4.73 0.59 -11.35; Al 1.07 -4.41 -11.49; O 5.48 1.61 11.05; Al 4.26 0.22 11.78; Al -1.32 0.49 12.51; Sc 1.50 0.36 12.51; Sc 5.35 -1.84 -11.53; Al -3.00 -1.99 12.36; Al -2.72 2.86 12.28; Sc -4.31 0.45 12.15; Al 2.59 -2.21 12.50; Al 2.75 2.79 12.48; Al 6.79 0.61 -11.42; Sc 7.17 0.49 12.24; Al -7.10 0.27 12.45"}, "run_times": ["relaxations with the learned potential PET-MAD, which propose the guest's sites, 3 runs (108 to 148 atoms): 104 to 574 s each on 16 vCPUs (AMD EPYC, Intel Xeon).", "r²SCAN relaxation, 14 runs (108 to 148 atoms): 58 to 365 s each on 8 vCPUs (AMD EPYC).", "r²SCAN single point, with a search for lower electronic states, in the DFT code, 2 runs (108 atoms): 312 to 425 s each on 8 vCPUs (AMD EPYC).", "PBEsol stresses of the perfect crystal, for its lattice, in the DFT code (4 atoms): 5 s on 16 vCPUs (AMD EPYC).", "PBEsol single point, with a search for lower electronic states, in the DFT code, 2 runs (108 atoms): 146 to 152 s each on 8 vCPUs (AMD EPYC).", "RPBE stresses of the perfect crystal, for its lattice, in the DFT code (4 atoms): 5 s on 16 vCPUs (AMD EPYC).", "RPBE single point, with a search for lower electronic states, in the DFT code, 2 runs (108 atoms): 111 to 171 s each on 8 vCPUs (AMD EPYC).", "r²SCAN single point, with a search for lower electronic states, in the DFT code, 2 runs (148 atoms): 32 to 56 s each on one H200.", "r²SCAN single point, with a search for lower electronic states, in the DFT code, 6 runs (148 atoms): 357 to 623 s each on 16 vCPUs (AMD EPYC).", "PBEsol single point, with a search for lower electronic states, in the DFT code, 3 runs (148 atoms): 16 to 32 s each on one H200.", "RPBE single point, with a search for lower electronic states, in the DFT code, 3 runs (148 atoms): 18 to 41 s each on one H200.", "r²SCAN relaxation, 7 runs (148 atoms): 21 to 42 s each on one H200.", "r²SCAN relaxation (148 atoms): 577 s on 16 vCPUs (AMD EPYC).", "r²SCAN relaxation, 2 runs (148 atoms): 25 to 26 s each on one H100.", "r²SCAN single point, with a search for lower electronic states, in the DFT code, 2 runs (148 atoms): 65 to 70 s each on one H100.", "PBEsol single point, with a search for lower electronic states, in the DFT code, 2 runs (148 atoms): 36 to 50 s each on one H100.", "RPBE single point, with a search for lower electronic states, in the DFT code, 2 runs (148 atoms): 41 to 42 s each on one H100."]}